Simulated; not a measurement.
{"formula": "Zr4SbAsP2", "space_group": "P-6m2", "property": "surface energy and work function", "of": {"face": "(0 0 0 1)", "terminations": ["Zr, with P at 1.39 Å, Zr at 2.80 Å and As at 4.55 Å beneath it as cut", "Sb, with Zr at 1.98 Å beneath it as cut"]}, "method": {"name": "r²SCAN on a slab", "program": "dft", "known_error": "In our r²SCAN tests, work functions were 0.2 eV too low on average and up to 0.7 (37 faces of 16 crystals), and five elements' mean surface energies within 21% of measurement; compounds' are untested."}, "notes": ["The surface stress is rough: in our test on one face of a metal, it went from 0.8 to 1.9 N/m with the mesh and the thickness.", "The cut breaks 24.1 Zr–Sb (2.95 Å) bonds per nm², for the two new faces together.", "The slab's two sides differ, so its energy and stress are their means, and any pair of numbers is in the order of the terminations.", "The slab is bare and stoichiometric. A learned potential (PET-OMat) chose its cut and starting positions, from which r²SCAN relaxed it, with its middle held. A reconstruction may have been missed, and no other thickness was tried.", "The values leave out spin–orbit coupling."], "values": {"mean_surface_energy_J_per_m2": 2.02, "work_function_eV": [3.93, 5.27], "mean_tensile_surface_stress_averaged_over_directions_N_per_m": 3.9, "outer_atoms_move_out_from_slab_middle_A": [{"Zr": -0.06}, {"Sb": 0.21}]}, "structure": {"cell": {"a": 3.795, "c": 13.062}, "sites": [["Zr", "2g", 0, 0, 0.3661], ["Zr", "2h", "1/3", "2/3", 0.1517], ["Sb", "1a", 0, 0, 0], ["As", "1d", "1/3", "2/3", 0.5], ["P", "2i", "2/3", "1/3", 0.258]], "relaxed_in": "r²SCAN", "starting_structure": "a calculated one from the Open Quantum Materials Database", "slab": {"atoms": 8, "thickness_A": 13.1, "surface_cell": {"a": 3.79, "b": 3.8, "gamma": 120.0}}}, "ground_state": {"method": "r²SCAN", "program": "dft", "energy_above_hull_meV_per_atom": 3, "magnetic_order": "none"}, "notes_on_the_results": {"notes": ["Another cut of this face gives 1.65 J/m²."]}, "run_times": {"this_property": ["The learned potential PET-OMat, first guess at the structure, which DFT may not use (8 atoms): 15 s on 4 vCPUs (AMD EPYC).", "The learned potential PET-OMat, screening and relaxations of candidate slabs, 3 runs (at most 112 atoms): from 18 s (1 face) to 2.0 min (13 faces) on 16 vCPUs, summing to 3.4 min.", "r²SCAN relaxation in a fixed cell, 3 runs (cell with vacuum): from 19 s (16 atoms, 60 k-points, 6 steps) to 50 s (32 atoms, 30 k-points, 4 steps) on 16 vCPUs, summing to 1.9 min.", "r²SCAN relaxation in a fixed cell (8 atoms, 100 k-points, cell with vacuum, 4 steps): 29 s on 4 vCPUs (Intel Xeon).", "r²SCAN single point, 4 runs: from 25 s (16 atoms, 675 k-points) to 90 s (32 atoms, 75 k-points, cell with vacuum) on 16 vCPUs, summing to 3.4 min.", "r²SCAN single point, 4 runs (8 atoms): from 11 s (225 k-points, cell with vacuum) to 4.1 min (1,260 k-points) on 4 vCPUs, summing to 7.7 min.", "Together these used 2.9 vCPU-hours.", "These runs were for 4 cuts of its faces together."]}}